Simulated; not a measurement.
{"material": "amorphous Si₆₉N₂₄H₇ at 2.191 g/cm³", "family": "covalent amorphous films", "design": {"base": "Si", "second": "N", "second_percent": 24, "third": "H", "third_percent": 7, "fourth": null, "fourth_percent": 0, "packing": 87}, "nominal_atomic_percent": {"H": 7.0, "N": 24.0, "Si": 69.0}, "method": "One cell of this glass, which learned potentials quenched from the melt and DFT then relaxed. One cell's values scatter about the glass's. Springs hindered gas molecules from forming while it was hot, and where there is Si they also hinder any O from bonding to C or H. The density is an input. So fast a quench leaves far more dangling bonds than a real film has, and the composition may really crystallise or unmix. VASP then calculated the cells in r²SCAN+rVV10 at one k-point, without spin. A cell counts as relaxed if no force is over 0.15 eV/Å. A learned potential proposes how the ions follow a strain or a field, and directions in which it slides are pinned. That can leave one cell's modulus a fifth too high. The moduli are Voigt's averages, an upper bound. Neighbours are counted within 0.4 Å of the sum of their covalent radii but not across four-membered rings, and their means are over the atoms other than hydrogen. The mean bond length averages each kind of bond's median, and leaves out bonds to hydrogen. The formation energy is from the elements' crystals and molecules, whose runs had their own cutoff and k-meshes, with no correction. The electrons' responses are plain r²SCAN's. The spectrum is of independent electrons on a finer mesh, with the empty bands raised by HSE06's shift. The index is at 633 nm, from ε∞ in a finite field, with that spectrum's dispersion. A defect's absorption can pull a cell's index below √ε∞.", "check_against_measurements": {"summary": "Against measurements on deposited films, at their measured densities, this method's mean error, and its root-mean-square error in a change, were: Young's modulus 15% high and 31% (9 cases, and 4 with no value); index 31% high and 76% (10 cases, and 7 with no value); dielectric constant κ 4% low and 23% (13 cases, and 1 with no value). Over amorphous materials of all sorts, they were 1% high and 2% for 50 bond lengths, and 1% high and 13% for 53 coordination numbers. The index did no better than predicting no change. No formation energy or thermal conductivity was compared.", "properties": {"Young's modulus": {"bar": "missed, with an error in a change of 31%, against a bar of 22% and 143% for predicting no change", "least_change_taken_as_resolved": "37%"}, "dielectric constant κ": {"bar": "missed, with an error in a change of 23%, against a bar of 15% and 40% for predicting no change", "least_change_taken_as_resolved": "27%"}, "mean bond length": {"bar": "missed, with an error in a change of 2.7% among films, against a bar of 2% and 22% for predicting no change", "least_change_taken_as_resolved": "4%"}, "mean coordination number": {"bar": "missed, with an error in a change of 13% (15% among films), against a bar of 10% and 69% for predicting no change", "least_change_taken_as_resolved": "17%"}}, "failed": {"refractive index": "an error in a change of 76%, against a bar of 3.5% and 18% for predicting no change"}}, "atoms_in_the_cell": {"H": 8, "N": 26, "Si": 74}, "density_g_per_cm3": 2.191, "youngs_modulus_gpa": 117.607, "mean_coordination": 3.63, "mean_bond_length_angstrom": 2.133, "formation_energy_ev_per_atom": -0.245, "pressure_gpa": -4.804, "bulk_modulus_gpa": 61.656, "shear_modulus_gpa": 49.746, "failures": [], "structure_from_the_learned_potential": {"cubic_cell_side_angstrom": 12.292, "positions_angstrom": {"H": [[7.716, 7.379, 10.365], [9.441, 11.263, 1.94], [7.318, 11.705, 10.299], [3.983, 3.149, 1.829], [11.556, 0.577, 9.908], [9.837, 1.575, 8.065], [3.573, 8.629, 6.095], [8.917, 1.339, 0.447]], "N": [[4.85, 0.185, 11.423], [6.77, 7.671, 10.109], [6.424, 5.01, 4.738], [8.558, 3.227, 4.131], [3.548, 4.685, 8.215], [5.821, 4.956, 9.759], [4.419, 1.289, 6.589], [7.301, 10.337, 3.191], [2.437, 11.095, 10.595], [6.568, 3.772, 2.099], [5.49, 1.095, 1.866], [5.379, 2.939, 11.947], [6.95, 6.289, 7.573], [4.835, 9.724, 10.135], [4.368, 11.908, 8.684], [4.795, 2.302, 9.341], [5.987, 2.315, 4.456], [1.922, 6.707, 7.106], [9.644, 0.912, 5.529], [5.258, 11.969, 4.346], [4.426, 7.298, 8.596], [7.223, 11.589, 0.604], [3.808, 3.684, 5.165], [4.63, 6.117, 6.122], [5.837, 3.679, 7.097], [7.841, 0.674, 3.195]], "Si": [[4.15, 11.314, 10.306], [10.98, 8.14, 11.304], [2.313, 3.086, 4.506], [9.809, 11.428, 5.706], [1.442, 11.915, 11.809], [9.668, 4.429, 12.259], [10.407, 8.737, 3.467], [8.012, 11.538, 2.162], [11.588, 10.684, 4.271], [5.496, 2.695, 1.331], [2.004, 1.879, 11.333], [9.152, 1.57, 3.953], [4.433, 5.219, 4.685], [5.999, 6.58, 9.052], [6.934, 3.581, 3.807], [2.169, 4.479, 9.271], [9.956, 7.974, 7.206], [10.785, 4.231, 6.455], [11.527, 7.988, 5.43], [5.028, 2.684, 5.872], [10.002, 10.325, 10.585], [5.517, 12.041, 0.708], [7.664, 7.54, 6.489], [10.301, 1.875, 0.286], [2.656, 3.95, 2.282], [8.346, 9.894, 4.541], [4.0, 12.122, 5.563], [7.099, 5.084, 0.912], [1.866, 10.876, 1.636], [0.354, 10.862, 7.789], [6.131, 9.009, 11.034], [1.814, 9.911, 9.425], [10.841, 5.962, 8.249], [3.927, 1.225, 8.252], [11.409, 7.7, 1.364], [3.558, 6.245, 7.458], [1.387, 3.93, 0.319], [11.613, 5.252, 1.1], [6.136, 0.889, 3.535], [0.52, 0.057, 3.166], [4.43, 1.849, 10.998], [1.158, 6.64, 5.482], [0.472, 4.439, 5.081], [2.373, 7.628, 3.634], [2.61, 7.499, 12.134], [11.452, 4.159, 3.155], [2.979, 5.221, 11.486], [3.835, 6.032, 2.68], [5.614, 10.302, 3.833], [4.648, 10.711, 7.373], [1.321, 8.472, 1.664], [7.617, 6.436, 4.268], [9.522, 4.683, 4.411], [3.98, 8.976, 8.782], [11.118, 1.813, 2.557], [4.855, 8.366, 0.605], [6.124, 5.265, 6.491], [10.548, 1.818, 6.777], [5.414, 4.676, 11.471], [1.747, 2.056, 8.911], [4.29, 10.34, 1.788], [0.822, 9.778, 5.773], [3.04, 9.456, 4.96], [10.33, 10.26, 8.017], [7.721, 10.758, 11.381], [0.948, 7.983, 10.386], [6.485, 9.513, 6.012], [11.36, 12.266, 11.261], [6.057, 6.878, 2.132], [0.882, 6.361, 8.555], [5.024, 3.858, 8.652], [1.818, 0.821, 5.046], [10.098, 6.033, 10.5], [0.476, 0.922, 7.16]]}}, "structure_relaxed_by_dft": {"cubic_cell_side_angstrom": 12.292, "positions_angstrom": {"H": [[7.698, 7.414, 10.309], [9.449, 11.232, 1.891], [7.366, 11.768, 10.261], [3.98, 3.1, 1.922], [11.531, 0.596, 9.862], [9.817, 1.524, 8.081], [3.634, 8.677, 6.127], [8.893, 1.378, 0.419]], "N": [[4.809, 0.2, 11.432], [6.735, 7.727, 10.076], [6.42, 5.007, 4.741], [8.579, 3.218, 4.13], [3.559, 4.686, 8.204], [5.805, 4.978, 9.77], [4.426, 1.291, 6.606], [7.264, 10.33, 3.142], [2.391, 11.122, 10.563], [6.59, 3.764, 2.106], [5.503, 1.089, 1.882], [5.354, 2.951, 11.975], [6.938, 6.302, 7.576], [4.785, 9.736, 10.171], [4.357, 11.902, 8.687], [4.804, 2.308, 9.353], [6.021, 2.301, 4.478], [1.894, 6.684, 7.108], [9.631, 0.901, 5.527], [5.285, 11.962, 4.378], [4.394, 7.311, 8.594], [7.21, 11.605, 0.577], [3.843, 3.659, 5.134], [4.616, 6.108, 6.115], [5.846, 3.684, 7.106], [7.864, 0.655, 3.184]], "Si": [[4.111, 11.325, 10.313], [11.003, 8.102, 11.287], [2.318, 3.068, 4.534], [9.82, 11.41, 5.669], [1.411, 11.916, 11.803], [9.726, 4.443, 12.182], [10.442, 8.752, 3.479], [8.015, 11.528, 2.125], [11.635, 10.698, 4.276], [5.513, 2.686, 1.352], [1.98, 1.893, 11.346], [9.171, 1.56, 3.942], [4.449, 5.21, 4.678], [5.98, 6.605, 9.056], [6.953, 3.569, 3.818], [2.201, 4.473, 9.288], [9.993, 7.94, 7.217], [10.772, 4.222, 6.502], [11.537, 7.951, 5.428], [5.054, 2.676, 5.887], [10.018, 10.314, 10.61], [5.501, 12.043, 0.706], [7.663, 7.557, 6.508], [10.295, 1.891, 0.277], [2.651, 3.957, 2.315], [8.33, 9.903, 4.477], [4.012, 12.106, 5.583], [7.179, 5.051, 0.912], [1.847, 10.859, 1.627], [0.353, 10.845, 7.744], [6.123, 9.044, 11.023], [1.795, 9.924, 9.385], [10.83, 5.944, 8.313], [3.93, 1.227, 8.263], [11.401, 7.694, 1.361], [3.547, 6.255, 7.45], [1.397, 3.938, 0.334], [11.609, 5.236, 1.135], [6.159, 0.875, 3.555], [0.526, 0.069, 3.161], [4.405, 1.872, 11.008], [1.134, 6.571, 5.476], [0.465, 4.376, 5.139], [2.376, 7.594, 3.669], [2.631, 7.524, 12.144], [11.495, 4.137, 3.178], [2.984, 5.236, 11.504], [3.864, 6.031, 2.672], [5.565, 10.293, 3.811], [4.703, 10.714, 7.38], [1.32, 8.434, 1.694], [7.601, 6.439, 4.279], [9.552, 4.661, 4.413], [3.979, 9.001, 8.772], [11.136, 1.815, 2.55], [4.886, 8.411, 0.618], [6.117, 5.27, 6.501], [10.522, 1.8, 6.793], [5.419, 4.691, 11.486], [1.754, 2.052, 8.922], [4.263, 10.371, 1.78], [0.851, 9.732, 5.745], [3.098, 9.447, 4.947], [10.329, 10.238, 8.016], [7.718, 10.799, 11.346], [0.969, 8.012, 10.386], [6.501, 9.506, 5.986], [11.352, 0.001, 11.226], [6.115, 6.879, 2.099], [0.874, 6.357, 8.585], [5.034, 3.866, 8.657], [1.837, 0.791, 5.054], [9.741, 6.155, 10.447], [0.473, 0.912, 7.162]]}}, "run_times": ["melt and quenches on learned NEPs in LAMMPS, and an anneal on PET-MAD-S 1.6, 6 runs (103 to 109 atoms): 4,267 to 8,671 s each on 4 vCPUs (AMD EPYC).", "r²SCAN+rVV10 relaxation in VASP, 6 runs (103 to 109 atoms): 268 to 1,037 s each on 16 vCPUs (AMD EPYC, Intel Xeon).", "r²SCAN response to a field in VASP, with no result: 79 s on 16 vCPUs (AMD EPYC).", "r²SCAN+rVV10 elastic constants in VASP, 6 runs (103 to 109 atoms): 973 to 2,588 s each on 16 vCPUs (AMD EPYC, Intel Xeon).", "HSE06 levels in VASP, 4 runs (103 to 109 atoms): 141 to 936 s each on 16 vCPUs (AMD EPYC).", "r²SCAN optical spectrum in VASP, 4 runs (103 to 109 atoms): 513 to 874 s each on 16 vCPUs (AMD EPYC).", "r²SCAN response to a field in VASP, 3 runs (103 to 109 atoms): 1,529 to 2,649 s each on 16 vCPUs (AMD EPYC).", "r²SCAN response to a field in VASP (again, by damped steps, as the Born charges had missed their sum rule), 2 runs (103 to 104 atoms): 4,232 to 7,458 s each on 16 vCPUs (AMD EPYC).", "r²SCAN+rVV10 force constants in VASP, 3 runs (103 to 109 atoms): 888 to 1,302 s each on 16 vCPUs (AMD EPYC)."]}